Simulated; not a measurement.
{"material": "amorphous Dy₀.₆In₀.₄O₁.₅ on 4H-SiC", "family": "amorphous insulators on GaN and silicon carbide", "design": {"channel": "4H-SiC", "host": "Dy", "guest": "In", "share": 0.4, "nitrogen": 0}, "what": "one cell of amorphous Dy₀.₆In₀.₄O₁.₅", "formula": "Dy25In17O63", "method": "Quenched from the melt with the learned potential PET-MAD, which also gave the vibrations, and relaxed with its cell in r²SCAN (our DFT code). The gap with vibrations is from one snapshot, so its difference from the gap at rest is noisy. A gap is at Γ. It passes over one filled level for every 20 anions, and up to as many empty ones that are spread over fewer than ten atoms. The optical permittivity is from r²SCAN in VASP.", "check_against_measurements": {"summary": "Barriers for holes were compared with 18 photoemission values from three groups, mostly of simple oxides on GaN. A change of insulator within one group's values was 0.63 eV off, against 1.03 eV for predicting no change, but among the metal oxides alone it was hardly better than predicting no change. Barriers for electrons failed the same check (1.6 eV off, no better than no change), and oxynitrides, the interface's own dipole and the other properties are unchecked.", "properties": {"barrier for holes": {"bar": "missed, with an error in a change of 0.63 eV, where 0.5 was allowed and predicting no change gives 1.03", "least_change_taken_as_resolved": "0.65 eV"}}, "failed": {"barrier for electrons": "an error in a change of 1.63 eV, against a bar of 0.50 and 1.60 for predicting no change"}}, "known_limit": "Against 12 measured cases on GaN and SiC, ten of this method's conduction edges were within about 0.8 eV, as often high as low. MgO's was about 3 eV too low, and that of an oxide of Al and Ti 1.5 eV too high. So a change in the barrier for electrons between insulators was no better than predicting none. Where our DFT code holds a lanthanide's 4f shell in the core, it uses pslibrary's PAW files with an added f projector. That projector was set by agreement with VASP, so a repeat in VASP isn't wholly independent.", "caveats": ["The learned potential treated Dy as Y. DFT has Dy with its 4f shell in the core, so the edges leave out any 4f levels.", "By our own rule, a cell is partly crystallised if its cations' strongest Bragg peak is over half a perfect crystal's. Glassy ones have 0.15 to 0.4 of it, and some lie between.", "The hybrid's gaps of these glasses can miss those of real films by about 2 eV either way. Silica's is 9.9 eV against a measured 8.9 (Afanas'ev and Stesmans, 2000), and MgO's barriers on GaN are 2.3 eV for holes and 0.1 for electrons, against a measured 1.2 and 2.8 (Supardan and colleagues, 2019)."], "quench_ps": 14.1, "partly_crystallised": false, "density_g_cm3": 7.628, "optical_permittivity_zz": 3.925, "gap_ev": {"r2scan": 2.732, "hse06": 3.72, "dielectric_dependent_pbe0": 4.495, "dielectric_dependent_pbe0_with_vibrations": 4.284}, "cations": {"Dy": {"anions_around": 6.52, "median_bond_angstrom": 2.303}, "In": {"anions_around": 5.353, "median_bond_angstrom": 2.171}}, "largest_force_left_ev_angstrom": 0.055, "structure_from_learned_potential": {"lattice_angstrom": [[11.615, 0.0, 0.0], [0.0, 11.615, 0.0], [0.0, 0.0, 11.615]], "sites_fractional": [["O", 0.9825, 0.0281, 0.2326], ["Dy", 0.5832, 0.5435, 0.4549], ["Dy", 0.9148, 0.4434, 0.4796], ["In", 0.6151, 0.6821, 0.7648], ["Dy", 0.9119, 0.8884, 0.751], ["Dy", 0.8167, 0.9476, 0.2813], ["O", 0.2477, 0.682, 0.602], ["O", 0.6943, 0.1837, 0.5835], ["O", 0.6407, 0.0852, 0.9296], ["O", 0.3385, 0.7137, 0.1168], ["O", 0.6252, 0.7309, 0.4673], ["O", 0.368, 0.7771, 0.3739], ["In", 0.9428, 0.431, 0.0203], ["In", 0.3576, 0.8868, 0.1074], ["O", 0.5035, 0.9448, 0.4614], ["In", 0.0629, 0.1502, 0.8769], ["Dy", 0.9082, 0.1747, 0.5946], ["In", 0.3357, 0.6231, 0.2842], ["Dy", 0.673, 0.9124, 0.9984], ["Dy", 0.9865, 0.2205, 0.2975], ["O", 0.7356, 0.0335, 0.1336], ["O", 0.8609, 0.8709, 0.932], ["O", 0.4819, 0.2152, 0.3414], ["O", 0.62, 0.2557, 0.1235], ["O", 0.4786, 0.8666, 0.9759], ["Dy", 0.5281, 0.6705, 0.0682], ["Dy", 0.0975, 0.4015, 0.7385], ["O", 0.3136, 0.4857, 0.1367], ["O", 0.7694, 0.3741, 0.9699], ["In", 0.1671, 0.8101, 0.7151], ["O", 0.2708, 0.4104, 0.6569], ["O", 0.1624, 0.6017, 0.3286], ["In", 0.0907, 0.9716, 0.376], ["O", 0.0815, 0.2072, 0.7042], ["O", 0.7937, 0.7254, 0.7067], ["Dy", 0.6706, 0.3478, 0.6763], ["O", 0.383, 0.2596, 0.0775], ["Dy", 0.0051, 0.9267, 0.0637], ["In", 0.4095, 0.8872, 0.8142], ["O", 0.3495, 0.4393, 0.3595], ["O", 0.0525, 0.7375, 0.0485], ["O", 0.3276, 0.1558, 0.5473], ["O", 0.8756, 0.3588, 0.6665], ["In", 0.5423, 0.8027, 0.3272], ["Dy", 0.2564, 0.1251, 0.1399], ["O", 0.6745, 0.7168, 0.9497], ["O", 0.8273, 0.0226, 0.6715], ["O", 0.4853, 0.5913, 0.8789], ["O", 0.5481, 0.8414, 0.7073], ["Dy", 0.6723, 0.9962, 0.5525], ["In", 0.7357, 0.4148, 0.1654], ["O", 0.6438, 0.4086, 0.3201], ["O", 0.2182, 0.4971, 0.8741], ["O", 0.8795, 0.3008, 0.1576], ["In", 0.5856, 0.1058, 0.2142], ["Dy", 0.8582, 0.6915, 0.994], ["O", 0.8768, 0.8087, 0.1696], ["Dy", 0.4188, 0.7863, 0.5571], ["Dy", 0.9968, 0.6666, 0.2313], ["O", 0.9446, 0.5635, 0.8813], ["O", 0.4863, 0.6146, 0.6221], ["O", 0.9414, 0.0914, 0.9824], ["Dy", 0.3429, 0.5672, 0.7415], ["O", 0.0644, 0.3681, 0.3889], ["O", 0.6024, 0.8307, 0.1672], ["O", 0.0209, 0.5347, 0.618], ["O", 0.6854, 0.0795, 0.3633], ["O", 0.3041, 0.9124, 0.6533], ["O", 0.5165, 0.6177, 0.2739], ["O", 0.2308, 0.1805, 0.93], ["Dy", 0.8112, 0.7208, 0.5141], ["In", 0.6604, 0.2555, 0.4182], ["Dy", 0.3634, 0.3354, 0.5159], ["In", 0.6092, 0.4527, 0.9186], ["O", 0.1463, 0.2706, 0.1754], ["O", 0.0896, 0.5037, 0.1078], ["O", 0.0923, 0.9688, 0.7859], ["O", 0.0123, 0.1025, 0.4606], ["O", 0.7974, 0.8954, 0.4589], ["O", 0.2318, 0.0619, 0.3212], ["O", 0.4, 0.0641, 0.8072], ["O", 0.2791, 0.7453, 0.8426], ["O", 0.0153, 0.7853, 0.6217], ["Dy", 0.2207, 0.3601, 0.0102], ["Dy", 0.7801, 0.1852, 0.0197], ["Dy", 0.4814, 0.1798, 0.9247], ["In", 0.1758, 0.4295, 0.2654], ["O", 0.4264, 0.0263, 0.1949], ["O", 0.9299, 0.6194, 0.4052], ["O", 0.8463, 0.2754, 0.4239], ["O", 0.5822, 0.489, 0.0893], ["O", 0.0472, 0.3314, 0.9143], ["O", 0.5462, 0.3715, 0.5388], ["Dy", 0.4677, 0.3765, 0.2051], ["Dy", 0.2481, 0.0913, 0.7018], ["O", 0.8515, 0.556, 0.1345], ["O", 0.751, 0.5294, 0.542], ["Dy", 0.2008, 0.6384, 0.0028], ["In", 0.3878, 0.0666, 0.4026], ["In", 0.8637, 0.5485, 0.7233], ["In", 0.0978, 0.6698, 0.4947], ["O", 0.5458, 0.318, 0.8204], ["O", 0.1978, 0.9573, 0.0767], ["O", 0.0654, 0.8034, 0.365], ["O", 0.6925, 0.5162, 0.7728]]}, "structure_after_r2scan": {"lattice_angstrom": [[11.283, 0.057, -0.22], [0.057, 11.806, 0.068], [-0.22, 0.068, 11.48]], "sites_fractional": [["O", 0.9849, 0.0259, 0.251], ["Dy", 0.5931, 0.5543, 0.4585], ["Dy", 0.8933, 0.4318, 0.4703], ["In", 0.6092, 0.6792, 0.7677], ["Dy", 0.896, 0.895, 0.7485], ["Dy", 0.8264, 0.9416, 0.3055], ["O", 0.2425, 0.6768, 0.6008], ["O", 0.6804, 0.1852, 0.5641], ["O", 0.6218, 0.1097, 0.9899], ["O", 0.3338, 0.7207, 0.1025], ["O", 0.6401, 0.7422, 0.4546], ["O", 0.363, 0.7704, 0.3629], ["In", 0.9521, 0.4263, 0.0132], ["In", 0.3631, 0.8906, 0.0978], ["O", 0.4901, 0.9402, 0.4602], ["In", 0.0822, 0.1404, 0.8776], ["Dy", 0.9037, 0.1665, 0.6005], ["In", 0.3356, 0.6221, 0.269], ["Dy", 0.6647, 0.913, 0.0033], ["Dy", 0.0235, 0.2084, 0.3149], ["O", 0.757, 0.0151, 0.1395], ["O", 0.8505, 0.8758, 0.9317], ["O", 0.4821, 0.2363, 0.3477], ["O", 0.665, 0.2574, 0.1943], ["O", 0.4606, 0.9478, 0.9586], ["Dy", 0.5179, 0.6437, 0.0682], ["Dy", 0.0999, 0.3981, 0.7346], ["O", 0.347, 0.5019, 0.1093], ["O", 0.7777, 0.3566, 0.9753], ["In", 0.156, 0.809, 0.7088], ["O", 0.2705, 0.4112, 0.6508], ["O", 0.1588, 0.6073, 0.3219], ["In", 0.108, 0.9567, 0.386], ["O", 0.0769, 0.209, 0.7068], ["O", 0.7901, 0.7233, 0.7256], ["Dy", 0.6585, 0.3359, 0.6749], ["O", 0.4078, 0.2583, 0.0809], ["Dy", 0.9936, 0.9266, 0.0735], ["In", 0.3921, 0.9051, 0.7959], ["O", 0.3436, 0.446, 0.3429], ["O", 0.0412, 0.7383, 0.0436], ["O", 0.3317, 0.1677, 0.5297], ["O", 0.8633, 0.3485, 0.654], ["In", 0.5378, 0.8104, 0.3213], ["Dy", 0.2624, 0.1265, 0.1405], ["O", 0.6568, 0.7241, 0.9538], ["O", 0.8031, 0.0414, 0.6991], ["O", 0.4837, 0.5757, 0.8812], ["O", 0.5382, 0.8474, 0.7065], ["Dy", 0.6578, 0.9982, 0.5562], ["In", 0.7612, 0.4189, 0.1829], ["O", 0.7073, 0.4242, 0.3571], ["O", 0.2179, 0.4991, 0.8658], ["O", 0.9123, 0.3057, 0.171], ["In", 0.5897, 0.098, 0.1807], ["Dy", 0.8533, 0.6909, 0.9735], ["O", 0.8632, 0.8088, 0.1771], ["Dy", 0.4068, 0.788, 0.5498], ["Dy", 0.9852, 0.6704, 0.2284], ["O", 0.9504, 0.5574, 0.8777], ["O", 0.4913, 0.628, 0.6211], ["O", 0.9568, 0.0932, 0.9883], ["Dy", 0.3445, 0.5618, 0.7333], ["O", 0.0706, 0.3678, 0.4061], ["O", 0.5567, 0.8313, 0.147], ["O", 0.0136, 0.5247, 0.613], ["O", 0.6683, 0.0548, 0.3541], ["O", 0.2742, 0.9084, 0.6168], ["O", 0.5241, 0.6123, 0.2721], ["O", 0.2468, 0.1798, 0.9505], ["Dy", 0.827, 0.7265, 0.5229], ["In", 0.6762, 0.2396, 0.3881], ["Dy", 0.3611, 0.3428, 0.5038], ["In", 0.61, 0.4317, 0.9209], ["O", 0.1696, 0.2794, 0.1848], ["O", 0.1056, 0.5008, 0.1006], ["O", 0.0791, 0.9684, 0.7764], ["O", 0.0511, 0.0815, 0.5001], ["O", 0.8107, 0.9106, 0.4989], ["O", 0.2219, 0.0746, 0.3246], ["O", 0.3635, 0.0748, 0.7654], ["O", 0.2804, 0.7545, 0.8374], ["O", 0.9995, 0.7708, 0.6262], ["Dy", 0.2365, 0.3672, 0.0126], ["Dy", 0.8037, 0.1842, 0.0492], ["Dy", 0.4499, 0.1631, 0.9082], ["In", 0.1626, 0.4351, 0.2714], ["O", 0.4259, 0.028, 0.2072], ["O", 0.9224, 0.609, 0.3988], ["O", 0.8673, 0.2408, 0.4214], ["O", 0.6009, 0.4741, 0.0954], ["O", 0.0609, 0.3246, 0.915], ["O", 0.5355, 0.3979, 0.5465], ["Dy", 0.4753, 0.3777, 0.2078], ["Dy", 0.2097, 0.0869, 0.6379], ["O", 0.859, 0.5582, 0.1207], ["O", 0.7592, 0.5489, 0.5562], ["Dy", 0.1954, 0.6408, 0.9903], ["In", 0.4, 0.0806, 0.3921], ["In", 0.8575, 0.541, 0.7197], ["In", 0.091, 0.6519, 0.494], ["O", 0.5385, 0.3027, 0.82], ["O", 0.1919, 0.9604, 0.0845], ["O", 0.0372, 0.8025, 0.3781], ["O", 0.6881, 0.5056, 0.778]]}, "run_times": ["r²SCAN and HSE06 on the channel's crystal in our DFT code (8 atoms): 8 s on 16 vCPUs (Intel Xeon).", "melt, quench and vibrations of the glass with PET-MAD, 6 runs (105 atoms): 1,919 to 2,367 s each on 4 vCPUs (AMD EPYC).", "r²SCAN relaxation of the glass in our DFT code, 6 runs (105 atoms): 134 to 602 s each on 16 vCPUs (AMD EPYC, Intel Xeon).", "levels of the glass in our DFT code, once with HSE06 and twice with dielectric-dependent PBE0, 6 runs (105 atoms): 254 to 641 s each on 16 vCPUs (AMD EPYC, Intel Xeon).", "melt and quench of the insulator on the channel with PET-MAD, 10 runs (280 atoms): 1,009 to 1,487 s each on 16 vCPUs (AMD EPYC).", "r²SCAN relaxation of the stack in our DFT code, 10 runs (376 atoms): 245 to 602 s each on 16 vCPUs (AMD EPYC, Intel Xeon)."]}